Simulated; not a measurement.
{"series": "Responses to fields and strains: Ga0.75Sc0.25N with n Al on cation sites, in a cell of 48 formula units, stress-free", "what_changes": "the number n", "about": "These values are gathered from the members' own records, and the series may have further members that aren't given here. A pair of members is compared in the methods that have both. The methods disagree on it if two put it in opposite orders, each by more than any stated margin, and it's otherwise too close to tell if one is within that margin. Signs are counted likewise. A percentage is null where the mean size is within the margin. Agreement between methods doesn't show that they're right.", "quantities": [{"quantity": "the wurtzite phase's static permittivity along c", "methods_and_checks": ["DFT, for one domain at 0 K, from structures that the learned potential PET-MAD proposed. Each functional has its own relaxations. Against measurements, the static permittivity of stress-free cells in r²SCAN+rVV10 had errors of +0 to +1% (2 values) in GaN."], "members": [{"member": "n = 0 (Ga36Sc12N48)", "r²SCAN+rVV10": 12.5, "r²SCAN": 12.57, "PBEsol": 13.21, "LDA": 12.82, "HSE06": 12.13}, {"member": "n = 4 (Ga32Sc12Al4N48)", "r²SCAN+rVV10": 12.44, "r²SCAN": 12.5, "PBEsol": 13.15, "LDA": 12.79, "HSE06": 12.09}, {"member": "n = 8 (Ga28Sc12Al8N48)", "r²SCAN+rVV10": 12.39, "r²SCAN": 12.44, "PBEsol": 13.12, "LDA": 12.77, "HSE06": 12.06}, {"member": "n = 12 (Ga24Sc12Al12N48)", "r²SCAN+rVV10": 12.37, "r²SCAN": 12.41, "PBEsol": 13.11, "LDA": 12.78, "HSE06": 12.07}, {"member": "n = 16 (Ga20Al16Sc12N48)", "r²SCAN+rVV10": 12.33, "r²SCAN": 12.37, "PBEsol": 13.08, "LDA": 12.77, "HSE06": 12.07}, {"member": "n = 24 (Al24Sc12Ga12N48)", "r²SCAN+rVV10": 12.22, "r²SCAN": 12.25, "PBEsol": 12.99, "LDA": 12.71, "HSE06": 12.01}], "agreement": {"margin": 0.05, "all methods": {"on_each_member's_sign": {"agree": 6, "disagree": 0}, "on_each_pair's_order": {"agree": 4, "disagree": 0, "too_close_to_tell": 11}}, "r²SCAN against r²SCAN+rVV10": {"on_each_member's_sign": {"agree": 6, "disagree": 0}, "on_each_pair's_order": {"agree": 12, "disagree": 0, "too_close_to_tell": 3}, "mean_difference": 0.0483, "mean_absolute_difference_as_percent_of_the_mean_size": 0.4, "mean_absolute_difference_in_changes_between_members_as_percent_of_their_mean_size": 15.4}, "PBEsol against r²SCAN+rVV10": {"on_each_member's_sign": {"agree": 6, "disagree": 0}, "on_each_pair's_order": {"agree": 10, "disagree": 0, "too_close_to_tell": 5}, "mean_difference": 0.735, "mean_absolute_difference_as_percent_of_the_mean_size": 5.9, "mean_absolute_difference_in_changes_between_members_as_percent_of_their_mean_size": 24.6}, "LDA against r²SCAN+rVV10": {"on_each_member's_sign": {"agree": 6, "disagree": 0}, "on_each_pair's_order": {"agree": 5, "disagree": 0, "too_close_to_tell": 10}, "mean_difference": 0.398, "mean_absolute_difference_as_percent_of_the_mean_size": 3.2, "mean_absolute_difference_in_changes_between_members_as_percent_of_their_mean_size": 65.7}, "HSE06 against r²SCAN+rVV10": {"on_each_member's_sign": {"agree": 6, "disagree": 0}, "on_each_pair's_order": {"agree": 7, "disagree": 0, "too_close_to_tell": 8}, "mean_difference": -0.303, "mean_absolute_difference_as_percent_of_the_mean_size": 2.5, "mean_absolute_difference_in_changes_between_members_as_percent_of_their_mean_size": 62.9}}}, {"quantity": "the wurtzite phase's e33, in C/m²", "methods_and_checks": ["DFT, for one domain at 0 K, from structures that the learned potential PET-MAD proposed. Each functional has its own relaxations. This quantity wasn't checked against measurements in GaN."], "members": [{"member": "n = 0 (Ga36Sc12N48)", "r²SCAN+rVV10": 1.52, "r²SCAN": 1.43, "PBEsol": 1.48, "LDA": 1.58, "HSE06": 1.45}, {"member": "n = 4 (Ga32Sc12Al4N48)", "r²SCAN+rVV10": 1.6, "r²SCAN": 1.51, "PBEsol": 1.57, "LDA": 1.68, "HSE06": 1.54}, {"member": "n = 8 (Ga28Sc12Al8N48)", "r²SCAN+rVV10": 1.67, "r²SCAN": 1.59, "PBEsol": 1.66, "LDA": 1.76, "HSE06": 1.62}, {"member": "n = 12 (Ga24Sc12Al12N48)", "r²SCAN+rVV10": 1.76, "r²SCAN": 1.67, "PBEsol": 1.76, "LDA": 1.87, "HSE06": 1.72}, {"member": "n = 16 (Ga20Al16Sc12N48)", "r²SCAN+rVV10": 1.83, "r²SCAN": 1.75, "PBEsol": 1.85, "LDA": 1.96, "HSE06": 1.8}, {"member": "n = 24 (Al24Sc12Ga12N48)", "r²SCAN+rVV10": 2.0, "r²SCAN": 1.92, "PBEsol": 2.05, "LDA": 2.17, "HSE06": 1.98}], "agreement": {"margin": 0.015, "all methods": {"on_each_member's_sign": {"agree": 6, "disagree": 0}, "on_each_pair's_order": {"agree": 15, "disagree": 0}}, "r²SCAN against r²SCAN+rVV10": {"on_each_member's_sign": {"agree": 6, "disagree": 0}, "on_each_pair's_order": {"agree": 15, "disagree": 0}, "mean_difference": -0.085, "mean_absolute_difference_as_percent_of_the_mean_size": 4.9, "mean_absolute_difference_in_changes_between_members_as_percent_of_their_mean_size": 2.8}, "PBEsol against r²SCAN+rVV10": {"on_each_member's_sign": {"agree": 6, "disagree": 0}, "on_each_pair's_order": {"agree": 15, "disagree": 0}, "mean_difference": -0.00167, "mean_absolute_difference_as_percent_of_the_mean_size": 1.4, "mean_absolute_difference_in_changes_between_members_as_percent_of_their_mean_size": 19.2}, "LDA against r²SCAN+rVV10": {"on_each_member's_sign": {"agree": 6, "disagree": 0}, "on_each_pair's_order": {"agree": 15, "disagree": 0}, "mean_difference": 0.107, "mean_absolute_difference_as_percent_of_the_mean_size": 6.2, "mean_absolute_difference_in_changes_between_members_as_percent_of_their_mean_size": 22.6}, "HSE06 against r²SCAN+rVV10": {"on_each_member's_sign": {"agree": 6, "disagree": 0}, "on_each_pair's_order": {"agree": 15, "disagree": 0}, "mean_difference": -0.045, "mean_absolute_difference_as_percent_of_the_mean_size": 2.6, "mean_absolute_difference_in_changes_between_members_as_percent_of_their_mean_size": 11.0}}}, {"quantity": "the wurtzite phase's d33 with its plane clamped, in pm/V", "methods_and_checks": ["DFT, for one domain at 0 K, from structures that the learned potential PET-MAD proposed. Each functional has its own relaxations. This quantity wasn't checked against measurements in GaN."], "members": [{"member": "n = 0 (Ga36Sc12N48)", "r²SCAN+rVV10": 5.64, "r²SCAN": 5.3, "PBEsol": 5.78, "LDA": 5.87, "HSE06": 5.33}, {"member": "n = 4 (Ga32Sc12Al4N48)", "r²SCAN+rVV10": 6.0, "r²SCAN": 5.66, "PBEsol": 6.23, "LDA": 6.33, "HSE06": 5.7}, {"member": "n = 8 (Ga28Sc12Al8N48)", "r²SCAN+rVV10": 6.3, "r²SCAN": 5.96, "PBEsol": 6.63, "LDA": 6.73, "HSE06": 6.03}, {"member": "n = 12 (Ga24Sc12Al12N48)", "r²SCAN+rVV10": 6.66, "r²SCAN": 6.31, "PBEsol": 7.11, "LDA": 7.22, "HSE06": 6.46}, {"member": "n = 16 (Ga20Al16Sc12N48)", "r²SCAN+rVV10": 6.97, "r²SCAN": 6.63, "PBEsol": 7.54, "LDA": 7.65, "HSE06": 6.83}, {"member": "n = 24 (Al24Sc12Ga12N48)", "r²SCAN+rVV10": 7.75, "r²SCAN": 7.4, "PBEsol": 8.6, "LDA": 8.78, "HSE06": 7.68}], "agreement": {"margin": 0.05, "all methods": {"on_each_member's_sign": {"agree": 6, "disagree": 0}, "on_each_pair's_order": {"agree": 15, "disagree": 0}}, "r²SCAN against r²SCAN+rVV10": {"on_each_member's_sign": {"agree": 6, "disagree": 0}, "on_each_pair's_order": {"agree": 15, "disagree": 0}, "mean_difference": -0.343, "mean_absolute_difference_as_percent_of_the_mean_size": 5.2, "mean_absolute_difference_in_changes_between_members_as_percent_of_their_mean_size": 0.6}, "PBEsol against r²SCAN+rVV10": {"on_each_member's_sign": {"agree": 6, "disagree": 0}, "on_each_pair's_order": {"agree": 15, "disagree": 0}, "mean_difference": 0.428, "mean_absolute_difference_as_percent_of_the_mean_size": 6.5, "mean_absolute_difference_in_changes_between_members_as_percent_of_their_mean_size": 33.9}, "LDA against r²SCAN+rVV10": {"on_each_member's_sign": {"agree": 6, "disagree": 0}, "on_each_pair's_order": {"agree": 15, "disagree": 0}, "mean_difference": 0.543, "mean_absolute_difference_as_percent_of_the_mean_size": 8.3, "mean_absolute_difference_in_changes_between_members_as_percent_of_their_mean_size": 37.5}, "HSE06 against r²SCAN+rVV10": {"on_each_member's_sign": {"agree": 6, "disagree": 0}, "on_each_pair's_order": {"agree": 15, "disagree": 0}, "mean_difference": -0.215, "mean_absolute_difference_as_percent_of_the_mean_size": 3.3, "mean_absolute_difference_in_changes_between_members_as_percent_of_their_mean_size": 12.7}}}, {"quantity": "the wurtzite phase's thickness coupling kt², in %", "methods_and_checks": ["DFT, for one domain at 0 K, from structures that the learned potential PET-MAD proposed. Each functional has its own relaxations. This quantity wasn't checked against measurements in GaN."], "members": [{"member": "n = 0 (Ga36Sc12N48)", "r²SCAN+rVV10": 7.2, "r²SCAN": 6.4, "PBEsol": 6.8, "LDA": 7.5, "HSE06": 6.7}, {"member": "n = 4 (Ga32Sc12Al4N48)", "r²SCAN+rVV10": 8.0, "r²SCAN": 7.2, "PBEsol": 7.8, "LDA": 8.6, "HSE06": 7.6}, {"member": "n = 8 (Ga28Sc12Al8N48)", "r²SCAN+rVV10": 8.8, "r²SCAN": 7.9, "PBEsol": 8.7, "LDA": 9.5, "HSE06": 8.4}, {"member": "n = 12 (Ga24Sc12Al12N48)", "r²SCAN+rVV10": 9.7, "r²SCAN": 8.8, "PBEsol": 9.7, "LDA": 10.6, "HSE06": 9.4}, {"member": "n = 16 (Ga20Al16Sc12N48)", "r²SCAN+rVV10": 10.5, "r²SCAN": 9.6, "PBEsol": 10.8, "LDA": 11.7, "HSE06": 10.3}, {"member": "n = 24 (Al24Sc12Ga12N48)", "r²SCAN+rVV10": 12.5, "r²SCAN": 11.6, "PBEsol": 13.3, "LDA": 14.5, "HSE06": 12.5}], "agreement": {"margin": 0.15, "all methods": {"on_each_member's_sign": {"agree": 6, "disagree": 0}, "on_each_pair's_order": {"agree": 15, "disagree": 0}}, "r²SCAN against r²SCAN+rVV10": {"on_each_member's_sign": {"agree": 6, "disagree": 0}, "on_each_pair's_order": {"agree": 15, "disagree": 0}, "mean_difference": -0.867, "mean_absolute_difference_as_percent_of_the_mean_size": 9.2, "mean_absolute_difference_in_changes_between_members_as_percent_of_their_mean_size": 2.3}, "PBEsol against r²SCAN+rVV10": {"on_each_member's_sign": {"agree": 6, "disagree": 0}, "on_each_pair's_order": {"agree": 15, "disagree": 0}, "mean_difference": 0.0667, "mean_absolute_difference_as_percent_of_the_mean_size": 3.2, "mean_absolute_difference_in_changes_between_members_as_percent_of_their_mean_size": 21.8}, "LDA against r²SCAN+rVV10": {"on_each_member's_sign": {"agree": 6, "disagree": 0}, "on_each_pair's_order": {"agree": 15, "disagree": 0}, "mean_difference": 0.95, "mean_absolute_difference_as_percent_of_the_mean_size": 10.1, "mean_absolute_difference_in_changes_between_members_as_percent_of_their_mean_size": 30.1}, "HSE06 against r²SCAN+rVV10": {"on_each_member's_sign": {"agree": 6, "disagree": 0}, "on_each_pair's_order": {"agree": 15, "disagree": 0}, "mean_difference": -0.3, "mean_absolute_difference_as_percent_of_the_mean_size": 3.2, "mean_absolute_difference_in_changes_between_members_as_percent_of_their_mean_size": 9.2}}}, {"quantity": "the wurtzite phase's C33, in GPa", "methods_and_checks": ["DFT, for one domain at 0 K, from structures that the learned potential PET-MAD proposed. Each functional has its own relaxations. Against measurements, the stiffness of stress-free cells in r²SCAN+rVV10 had errors of −2 to +5% (5 values) in GaN."], "members": [{"member": "n = 0 (Ga36Sc12N48)", "r²SCAN+rVV10": 269.0, "r²SCAN": 270.0, "PBEsol": 256.0, "LDA": 269.0, "HSE06": 273.0}, {"member": "n = 4 (Ga32Sc12Al4N48)", "r²SCAN+rVV10": 267.0, "r²SCAN": 267.0, "PBEsol": 252.0, "LDA": 265.0, "HSE06": 270.0}, {"member": "n = 8 (Ga28Sc12Al8N48)", "r²SCAN+rVV10": 266.0, "r²SCAN": 266.0, "PBEsol": 250.0, "LDA": 262.0, "HSE06": 268.0}, {"member": "n = 12 (Ga24Sc12Al12N48)", "r²SCAN+rVV10": 264.0, "r²SCAN": 265.0, "PBEsol": 248.0, "LDA": 259.0, "HSE06": 266.0}, {"member": "n = 16 (Ga20Al16Sc12N48)", "r²SCAN+rVV10": 263.0, "r²SCAN": 264.0, "PBEsol": 246.0, "LDA": 256.0, "HSE06": 264.0}, {"member": "n = 24 (Al24Sc12Ga12N48)", "r²SCAN+rVV10": 258.0, "r²SCAN": 260.0, "PBEsol": 238.0, "LDA": 247.0, "HSE06": 258.0}], "agreement": {"margin": 1.5, "all methods": {"on_each_member's_sign": {"agree": 6, "disagree": 0}, "on_each_pair's_order": {"agree": 12, "disagree": 0, "too_close_to_tell": 3}}, "r²SCAN against r²SCAN+rVV10": {"on_each_member's_sign": {"agree": 6, "disagree": 0}, "on_each_pair's_order": {"agree": 12, "disagree": 0, "too_close_to_tell": 3}, "mean_difference": 0.833, "mean_absolute_difference_as_percent_of_the_mean_size": 0.3, "mean_absolute_difference_in_changes_between_members_as_percent_of_their_mean_size": 18.8}, "PBEsol against r²SCAN+rVV10": {"on_each_member's_sign": {"agree": 6, "disagree": 0}, "on_each_pair's_order": {"agree": 13, "disagree": 0, "too_close_to_tell": 2}, "mean_difference": -16.2, "mean_absolute_difference_as_percent_of_the_mean_size": 6.1, "mean_absolute_difference_in_changes_between_members_as_percent_of_their_mean_size": 59.4}, "LDA against r²SCAN+rVV10": {"on_each_member's_sign": {"agree": 6, "disagree": 0}, "on_each_pair's_order": {"agree": 13, "disagree": 0, "too_close_to_tell": 2}, "mean_difference": -4.83, "mean_absolute_difference_as_percent_of_the_mean_size": 1.8, "mean_absolute_difference_in_changes_between_members_as_percent_of_their_mean_size": 102.9}, "HSE06 against r²SCAN+rVV10": {"on_each_member's_sign": {"agree": 6, "disagree": 0}, "on_each_pair's_order": {"agree": 13, "disagree": 0, "too_close_to_tell": 2}, "mean_difference": 2.0, "mean_absolute_difference_as_percent_of_the_mean_size": 0.8, "mean_absolute_difference_in_changes_between_members_as_percent_of_their_mean_size": 37.7}}}]}